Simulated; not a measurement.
{"formula": "YCuO2", "space_group": "P6_3/mmc", "property": "point defect", "of": {"defect": "O vacancy"}, "method": {"name": "DD-RSH-CAM supercell at one k-point, with the atoms held where r²SCAN left them after a search in PBEsol, and corrected for its size", "program": "VASP 6.6.1, with our DFT code for the band gap and the permittivities, and pydefect 0.10.1 for the correction", "known_error": "Seven anion vacancies' levels were 0.2 eV from measured ones on average."}, "notes": ["Charges from +2 to −4 were calculated, in a supercell of 72 atoms whose images lie 10.6 Å apart. There, at one mean-value k-point, away from Γ, VASP relaxed 14 defect structures with PBEsol, and then, with r²SCAN, the best at each charge that the defect held. A relaxation stops, often at its first step in the second functional, once it is predicted to gain under 4 meV more in the first or 8 meV in the second, and that gain is counted. One that runs out of steps may have up to 50 meV left. The size correction (after Kumagai and Oba) uses a static permittivity of 7.7 to 11.6 by axis.", "A charge more negative than −2 would be unusual for this defect, and isn't counted.", "Only the nearest neighbours are listed, so longer bonds may be left out.", "The remaining notes are on the crystal's structure and ground state.", "r²SCAN binds monovalent Cu in oxides too weakly against divalent Cu and the metal, by about 0.1 eV for each Cu atom in our test against measurement. So it makes Cu₂O unstable against CuO and Cu, though the real one is stable.", "r²SCAN puts Cu's and Ag's filled d levels too high, so such a compound's gap is typically 0.8 to 1.5 eV too narrow, and can close."], "caution": "Some of these results are doubtful; see the notes after them.", "values": {"host_band_gap_eV": 5.01, "stable_charges": null, "transition_levels": [{"charges": "+2/+1", "above_valence_band_eV": 1.38, "below_conduction_band_eV": 3.63}, {"charges": "+1/0", "above_valence_band_eV": 1.9, "below_conduction_band_eV": 3.11}, {"charges": "0/-2", "above_valence_band_eV": null, "below_conduction_band_eV": null}]}, "structure": {"cell": {"a": 3.533, "c": 11.329}, "sites": [["Y", "2a", 0, 0, 0], ["Cu", "2c", "1/3", "2/3", 0.25], ["O", "4f", "1/3", "2/3", 0.0904]], "relaxed_in": "r²SCAN", "starting_structure": "a calculated one from the Materials Project"}, "ground_state": {"method": "r²SCAN", "program": "our DFT code", "energy_above_hull_meV_per_atom": 20, "magnetic_order": "none"}, "notes_on_the_results": {"notes": ["VASP then ran DD-RSH-CAM on seven of the defect's structures and on the perfect cell, with the atoms held. Those are the states that were stable in r²SCAN or might become so, and the hybrid hasn't tested any other charge. The valence-band top is the perfect cell's highest level, moved by r²SCAN's step from its k-point to the true top, and the gap of 5.0 eV is DD-RSH-CAM's by our DFT code. DD-RSH-CAM's share of exact exchange falls from 100% at short range to 22% at long range, which is the inverse of the crystal's electronic permittivity, and is half way between at 0.4 Å. In our tests DD-RSH-CAM gives Cu₂O its measured gap, but makes those of CuCl, CuBr and CuI 0.5 to 0.8 eV too wide.", "The study in r²SCAN has these doubts. At a charge of −2, but for the move of the conduction-band bottom to HSE06's, electrons are bound hardly more deeply than in the perfect crystal, if at all, and may lie on the host. So that charge isn't counted. At a charge of −4, but for the move of the conduction-band bottom to HSE06's, electrons are bound hardly more deeply than in the perfect crystal, if at all, and may lie on the host. So that charge isn't counted. Whether a charge more negative than 0 is stable isn't known, since that turns on an energy that this method can't give. The hybrid ran only on its structures, so a level beside a charge of −2 and −4 isn't settled here either.", "As the Fermi level rises through the gap, the defect's charge seems to go from +2 to +1, then 0, then −2, then −4. (+2/+1) lies 1.38 eV above the valence-band top and 3.63 eV below the conduction-band bottom. (+1/0) lies 1.90 eV above the valence-band top and 3.11 eV below the conduction-band bottom. (0/−2) isn't settled, and came out 3.99 eV above the valence-band top and 1.02 eV below the conduction-band bottom. It takes more than one electron at once (negative U), and there the charge −1 lies 0.49 eV higher. (−2/−4) isn't settled, and came out 4.67 eV above the valence-band top and 0.34 eV below the conduction-band bottom. It takes more than one electron at once, but there the charge −3 lies 0.08 eV higher, so near that a negative U isn't shown.", "Counting from the valence-band top, the study from r²SCAN's energies, in HSE06's gap of 3.9 eV, has (+2/+1) at 0.97 eV; (+1/0) at 1.33 eV; (0/−2) at 3.07 eV; (−2/−4) at 3.58 eV. That puts (+2/+1) 2.98 eV, (+1/0) 2.61 eV, (0/−2) 0.88 eV and (−2/−4) 0.37 eV below HSE06's conduction-band bottom. Not all of that study's levels are settled.", "At a charge of +2, one Cu atom nearby moves 1.3 Å, and then has 1 O at 1.86 Å. At a charge of +1, with one unpaired electron and 58% of the atoms' spin on two Cu, its nearest Cu (at first 1.81 Å away) moves about 0.1 Å outwards. At a charge of 0, its nearest Cu (at first 1.81 Å away) moves about 0.3 Å inwards. At a charge of −2, its nearest Cu (at first 1.81 Å away) moves about 0.3 Å inwards. At a charge of −4, one Cu atom nearby moves 1.1 Å towards the site, and then has 2 O at 2.07 Å and 1 Cu at 2.46 Å, while 6 other Cu atoms move 0.6 to 1.0 Å.", "At a charge of +2, DD-RSH-CAM leaves a force of 0.8 eV/Å, net of any in the perfect cell, on an atom, so that state might gain up to some tenths of an eV by relaxing.", "At a charge of −4 the defect has more electrons than its kind usually holds. The extra electrons may be trapped on the host's atoms beside it, and no run shows whether they would be lower if trapped far away."]}, "run_times": {"this_property": ["Our DFT code, r²SCAN DFPT permittivity and Born charges with their ground state (8 atoms, 98 k-points, further k-points of its own for the field's response): 11 s on 4 vCPUs (AMD EPYC).", "Our DFT code, RPA@r²SCAN dielectric matrix at one q-point with its ground state (8 atoms, 9 k-points, 1,099 empty bands, 150 eV screening cutoff): 12 s on 16 vCPUs (AMD EPYC).", "Our DFT code, DD-RSH-CAM single point (8 atoms, 98 k-points): 15 s on 16 vCPUs (AMD EPYC).", "Our DFT code, DD-RSH-CAM's screened stand-in single point with band energies (8 atoms, 98 k-points, bands at 2 k-points): 36 s on 16 vCPUs (AMD EPYC).", "Our DFT code, r²SCAN single point (8 atoms, 98 k-points): 5 s on 4 vCPUs (Intel Xeon 6975P-C).", "Our DFT code, HSE06 single point with band energies (8 atoms, 98 k-points, bands at 2 k-points): 18 s on 16 vCPUs (AMD EPYC).", "Our DFT code, r²SCAN single point with band energies (8 atoms, 192 k-points, bands at 4 k-points): 6 s on 4 vCPUs (AMD EPYC).", "Our DFT code, r²SCAN DFPT Γ-point phonons, permittivity and Born charges with their ground state (8 atoms, 98 k-points, further k-points of its own for the field's response): 65 s on 4 vCPUs (Intel Xeon Platinum 8259CL).", "pydefect, finite-size charge corrections, 24 runs: 2 to 4 s each on 4 vCPUs (AMD EPYC), summing to 54 s.", "Its runs, timed or not, include those on the perfect crystal, and the semilocal search for the defect's structures."]}}